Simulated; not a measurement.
{"formula": "Sc3PTe2", "space_group": "C2/m", "property": "band gap", "method": {"name": "HSE06, without phonons or spin–orbit coupling", "program": "dft", "known_error": "In our tests HSE06 closed several narrow gaps, of up to 0.3 eV, and an optical one of 0.75 eV. A zero can also be false where the real crystal has a lower symmetry."}, "notes": ["The calculation keeps the crystal's symmetry, so it could miss a gap that needs orbitals or charges to order, or atoms to pair."], "values": {"band_gap_eV": 0.0, "band_gap_with_spin_orbit_eV": null}, "structure": {"cell": {"a": 6.939, "b": 11.994, "c": 7.068, "beta": 109.16}, "sites": [["Sc", "4i", 0.2934, 0, 0.79], ["Sc", "8j", 0.2457, 0.3184, 0.7852], ["P", "4g", 0, 0.3322, 0], ["Te", "2a", 0, 0, 0], ["Te", "2d", 0, 0.5, 0.5], ["Te", "4h", 0, 0.1588, 0.5]], "relaxed_in": "r²SCAN", "starting_structure": "a calculated one from the Alexandria database"}, "ground_state": {"method": "r²SCAN", "program": "dft", "energy_above_hull_meV_per_atom": 36, "band_gap_eV": 0.0, "band_gap_with_spin_orbit_eV": 0.0, "magnetic_order": "none"}, "notes_on_the_results": {"notes": ["HSE06 with spin–orbit coupling wasn't run, since so plain a metal would have no gap with it either."]}, "run_times": {"this_property": ["HSE06 single point with band energies (12 atoms, 63 k-points, bands at 11 k-points): 48 s on 16 vCPUs (AMD EPYC)."]}}